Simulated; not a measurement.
{"formula": "Sc8OsAg2", "space_group": "C2/m", "property": "optical response and colour of a metal", "method": {"name": "r²SCAN", "program": "dft", "known_error": "In our tests on 21 metals, its reflectance near 633 nm missed the measured one by 4 percentage points in the median, but by 19 to 28 in copper, TiN and AuAl₂, and in an earlier test by 38 in VN."}, "notes": ["The spectrum is that of independent particles, without local fields or spin–orbit coupling. The free electrons' damping isn't calculated, but taken as 0.1 eV. The transitions between bands are smeared by 0.1 eV, and their lifetimes, which would smooth peaks and dips, are left out.", "A reflectance is a flat surface's at normal incidence, and the colour is that of its mirror reflection in daylight. They and ε are means over polarisations. The film is free-standing and has that mean ε, and the sunlight is AM1.5G. The sphere is far smaller than the wavelength, and a value for a range is a mean over photon energy."], "structure": {"cell": {"a": 15.981, "b": 4.872, "c": 6.458, "beta": 109.84}, "sites": [["Sc", "4i", 0.0955, 0, 0.4313], ["Sc", "4i", 0.1617, 0, 0.9602], ["Sc", "4i", 0.3073, 0, 0.7131], ["Sc", "4i", 0.4739, 0, 0.2036], ["Os", "2a", 0, 0, 0], ["Ag", "4i", 0.3184, 0, 0.3034]], "relaxed_in": "r²SCAN", "starting_structure": "a calculated one from the Open Quantum Materials Database"}, "values": {"unscreened_plasma_energy_of_free_electrons_eV": null, "polarisation_of_plasmon_and_onset": "none, as they are those of the mean ε", "lowest_plasmon_eV": null, "interband_onset_eV": null, "reflectance_percent": {"450 nm": 47, "550 nm": 48, "633 nm": 46, "650 nm": 46}, "permittivity_at_633_nm": {"ε1": 4.5, "ε2": 16}, "interband_ε2": {"0.5 eV": 47, "0.75 eV": 45, "1 eV": 33, "1.25 eV": 25, "1.5 eV": 21, "2 eV": 16, "3 eV": 13, "5 eV": 5.2}, "colour_CIELAB": {"L*": 74, "a*": -1, "b*": 1, "C*": 1}, "sunlight_absorbed_by_an_opaque_piece_percent": 48, "daylight_through_a_10_nm_film_percent": 27, "width_of_hyperbolic_range_eV": 0.0, "absorption_of_a_small_sphere_in_water_um2_per_um3": {"400 to 700 nm": 15, "700 to 1350 nm": 5.8}, "mean_interband_ε2_from_800_to_2500_nm": 34}, "ground_state": {"method": "r²SCAN", "program": "dft", "energy_above_hull_meV_per_atom": 0, "magnetic_order": "none"}, "notes_on_the_results": {"notes": ["In this method it is a semimetal, whose few free carriers depend on how the Fermi level is smeared. Their plasma energy comes out about 1.1 eV (1.2 along b, 1.0 at 54° from a and 0.9 at 34° from c), which is too rough to count as a value, and the plasmon gets none either.", "The mean ε₂ of the transitions between bands is already over 1 at 0.3 eV, the lowest energy that is looked at, so no onset is given.", "At 633 nm, depending on the polarisation, the reflectance runs from 44 to 49%, a contrast of 5 points.", "The absorption of a small sphere of it in water has no strong, clear peak between 0.5 and 5 eV, but rises to 92 μm² per μm³ by 5 eV. The sphere's plasmon needs ε₁ near −3.5 and a small ε₂.", "From 2.89 eV to 3.64 eV, ε₁ is negative for one polarisation and positive for another, and that is the widest of several such stretches. But to count as hyperbolic it has to be larger in size than ε₂ in both, and no such range is 0.05 eV wide. Within that stretch it comes nearest at 3.24 eV, where ε is −1.6 + 12i along b and 1.3 + 11i at 17° from c."]}, "run_times": {"this_property": ["r²SCAN single point with independent-particle optics (11 atoms, 315 k-points, 185 bands, k·p interpolation between the k-points): 38 s on 16 vCPUs (AMD EPYC)."]}}